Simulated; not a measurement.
{"formula": "Cd4TeSe3", "space_group": "P-43m", "property": "self-trapping of a carrier as a small polaron", "of": {"carrier": "hole"}, "method": {"name": "r²SCAN+rVV10 supercell at one k-point, searched from several distortions in PBEsol, with the carrier's self-interaction avoided by taking its energy from an orbital of the distorted, neutral cell and its forces from a run with a twentieth of it", "program": "VASP 6.6.1, with our DFT code for the permittivities", "known_error": "In 34 cases in oxides and halides, of which only three were free holes, it agreed with measurement on whether a carrier traps itself."}, "notes": ["The values leave out spin–orbit coupling.", "The remaining notes are on the crystal's structure and ground state.", "Without spin–orbit coupling, a narrow gap in r²SCAN+rVV10 of a compound of Sb, Te, Hg or Tl can be too wide as well as too narrow.", "With spin–orbit coupling a gap in r²SCAN+rVV10 is usually too narrow, so it needn't be nearer the real one than the gap without."], "caution": "Some of these results are doubtful; see the notes after them.", "structure": {"cell": {"a": 6.206}, "sites": [["Cd", "4e", 0.2589, 0.2589, 0.2589], ["Te", "1a", 0, 0, 0], ["Se", "3c", 0, 0.5, 0.5]], "relaxed_in": "r²SCAN+rVV10", "starting_structure": "an ordered model of a disordered alloy, made by putting other elements into a structure from the Materials Project or the Crystallography Open Database and relaxing it with the learned potential PET-OMat"}, "values": {"trapping_energy_eV": 0.0}, "ground_state": {"method": "r²SCAN+rVV10", "program": "our DFT code", "energy_above_hull_meV_per_atom": 11, "magnetic_order": "none"}, "notes_on_the_results": {"notes": ["The supercell has 48 atoms, and its images lie 10.7 Å apart. In that cell, at one mean-value k-point, away from Γ, VASP relaxed two starting distortions with PBEsol, in which none bound the hole, and then the likeliest of them with r²SCAN+rVV10. In r²SCAN+rVV10, at that k-point, the undistorted cell's highest filled orbital is 53% on Se, 29% on Te and 18% on Cd, counting only what lies within spheres about the atoms.", "No self-trapped hole was found. From the likeliest starting structure it spread too far to count as localised in both functionals, even when the forces that it exerts on the atoms were artificially increased. So the trapping energy is given as 0. A large polaron, wider than the cell, isn't ruled out.", "A starting distortion around a single atom was calculated for Se and Te, and for no other element. The valence-band top is mixed with Cd's 4d levels, which r²SCAN+rVV10 puts too high. That favours a free hole, so a hole that would trap itself may have been missed.", "Another form of this crystal is 3 meV per atom lower, so this one may be unstable to a distortion that this supercell can't hold."]}, "run_times": {"this_property": ["Our DFT code, r²SCAN single point, 2 runs (8 atoms): 8 s (54 k-points) and 12 s (256 k-points) on 4 vCPUs (AMD EPYC).", "Our DFT code, r²SCAN single point with band energies, 2 runs (8 atoms, 5×5×5 k-mesh): 9 s (bands at 2 k-points) and 17 s (bands at 36 k-points) on 4 vCPUs (AMD EPYC).", "Our DFT code, r²SCAN DFPT Γ-point phonons, permittivity and Born charges with their ground state (8 atoms, 5×5×5 k-mesh, 7×7×7 k-mesh for the density and further k-points of its own for the field's response): 76 s on 16 vCPUs (AMD EPYC).", "pydefect, finite-size charge corrections: 3 s on 4 vCPUs (AMD EPYC)."]}}